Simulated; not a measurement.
{"formula": "Er2(SeO3)3", "space_group": "P-1", "property": "orbital make-up of the electronic states", "method": {"name": "r²SCAN, with Löwdin's projections of the states", "program": "our DFT code", "known_error": "In our tests on 61 crystals, our DFT code and VASP agreed within 0.05 eV on a centre and 1 point on a share nine times in ten, but another choice of orbitals often changes a share by 10 to 60% of itself, and typically moves a centre by 0.1 eV, or by 0.3 for an early metal's d and 0.7 for a metal's p."}, "notes": ["Our DFT code projects the states on free atoms' orbitals, made orthogonal by Löwdin's method, and our own script averages over energy, so counts and shares are approximate.", "A shell's centre is the mean energy of the middle 80% of its filled states, over all its element's atoms, and its marks are the means around their 10% and 90% points. Its count includes its share of the bonds, so a formally empty shell has one too.", "What a shell has below the lowest energy that is counted, as in the 2s bands of N, O and F, is left out, so its count can be short.", "Energies are from the valence-band top, and states are counted down to −12 eV. A shell may have gaps between its marks, so its centre is a mean and needn't be a level. Weight in a distant band can pull a mark far out, and the centre too.", "The shares of the highest filled and the lowest empty state are means over any states that are degenerate with them. Those within 0.3 eV can differ, since a flatter band nearby can outweigh that state.", "The rest of the states lies in shells that aren't named, such as most elements' outer s, or in no orbital, as between the atoms. Most metals' empty p shells aren't projected on, so their neighbours' counts and shares take in part of that weight.", "The d shell of Er is wide enough to take in part of the neighbours' states, so its weight in the filled states can be too high.", "These states are calculated without spin–orbit coupling, which would split Se 4p.", "The remaining notes are on the crystal's structure and ground state.", "Er is calculated as trivalent, with its 4f electrons held in the core, so their moment and levels are left out. Its PAW file is pslibrary's, regenerated with an added f projector that was set by agreement with VASP.", "The gap in r²SCAN is usually too narrow, but the 4f levels that are left out, above all Pr's and Tb's, can really lie inside a wide gap, and make the real one narrower still."], "values": {"filled_shells": {"Er 5d": {"electrons_per_atom": 1.2, "centre_eV": -3.28, "lower_mark_eV": -6.8, "upper_mark_eV": -1.1}, "Se 4p": {"electrons_per_atom": 2.1, "centre_eV": -4.72, "lower_mark_eV": -6.2, "upper_mark_eV": -1.1}, "O 2p": {"electrons_per_atom": 4.9, "centre_eV": -2.52, "lower_mark_eV": -5.9, "upper_mark_eV": -0.6}}, "shares_within_0.3_eV_of_the_valence_band_top_percent": {"O 2p": 76, "Se 4p": 11, "Er 5d": 2, "the rest": 11}, "shares_within_0.3_eV_of_the_conduction_band_bottom_percent": {"Se 4p": 50, "O 2p": 22, "Er 5d": 9, "the rest": 19}, "shares_of_the_highest_filled_state_percent": {"O 2p": 75, "Se 4p": 12, "Er 5d": 2, "the rest": 12}, "shares_of_the_lowest_empty_state_percent": {"Se 4p": 52, "O 2p": 22, "Er 5d": 6, "the rest": 20}}, "structure": {"cell": {"a": 6.954, "b": 8.012, "c": 8.899, "alpha": 71.43, "beta": 70.02, "gamma": 66.15}, "sites": [["Er", "2i", 0.1652, 0.2739, 0.4099], ["Er", "2i", 0.2419, 0.7376, 0.7953], ["Se", "2i", 0.0733, 0.2235, 0.8027], ["Se", "2i", 0.3531, 0.2514, 0.0343], ["Se", "2i", 0.3869, 0.7624, 0.4105], ["O", "2i", 0.0176, 0.5941, 0.3498], ["O", "2i", 0.0919, 0.2886, 0.1513], ["O", "2i", 0.1387, 0.0572, 0.694], ["O", "2i", 0.15, 0.7938, 0.0501], ["O", "2i", 0.1559, 0.7497, 0.5604], ["O", "2i", 0.3294, 0.4378, 0.8809], ["O", "2i", 0.3427, 0.9904, 0.3461], ["O", "2i", 0.4327, 0.3085, 0.1679], ["O", "2i", 0.4651, 0.2936, 0.4486]], "relaxed_in": "r²SCAN", "starting_structure": "a measured one from the Crystallography Open Database"}, "ground_state": {"method": "r²SCAN", "program": "our DFT code", "energy_above_hull_meV_per_atom": 0, "magnetic_order_without_4f_moments": "none"}, "run_times": {"this_property": ["Our DFT code, r²SCAN single point with density of states (28 atoms, 48 k-points, 504-point k-mesh for the density of states): 2.2 min on 16 vCPUs (AMD EPYC)."]}}